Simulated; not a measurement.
{"material": "amorphous Zn₀.₉Al₀.₁O₁.₀₅ on 4H-SiC", "family": "amorphous insulators on GaN and silicon carbide", "design": {"channel": "4H-SiC", "host": "Zn", "guest": "Al", "share": 0.1, "nitrogen": 0}, "what": "one cell of amorphous Zn₀.₉Al₀.₁O₁.₀₅", "formula": "Al6Zn58O67", "method": "Quenched from the melt with the learned potential PET-MAD, which also gave the vibrations, and relaxed with its cell in r²SCAN (our DFT code). The gap with vibrations is from one snapshot, so its difference from the gap at rest is noisy. A gap is at Γ. It passes over one filled level for every 20 anions, and up to as many empty ones that are spread over fewer than ten atoms. The optical permittivity is from r²SCAN in VASP.", "check_against_measurements": {"summary": "Barriers for holes were compared with 18 photoemission values from three groups, mostly of simple oxides on GaN. A change of insulator within one group's values was 0.63 eV off, against 1.03 eV for predicting no change, but among the metal oxides alone it was hardly better than predicting no change. Barriers for electrons failed the same check (1.6 eV off, no better than no change), and oxynitrides, the interface's own dipole and the other properties are unchecked.", "properties": {"barrier for holes": {"bar": "missed, with an error in a change of 0.63 eV, where 0.5 was allowed and predicting no change gives 1.03", "least_change_taken_as_resolved": "0.65 eV"}}, "failed": {"barrier for electrons": "an error in a change of 1.63 eV, against a bar of 0.50 and 1.60 for predicting no change"}}, "known_limit": "Against 12 measured cases on GaN and SiC, ten of this method's conduction edges were within about 0.8 eV, as often high as low. MgO's was about 3 eV too low, and that of an oxide of Al and Ti 1.5 eV too high. So a change in the barrier for electrons between insulators was no better than predicting none.", "caveats": ["By our own rule, a cell is partly crystallised if its cations' strongest Bragg peak is over half a perfect crystal's. Glassy ones have 0.15 to 0.4 of it, and some lie between.", "The hybrid's gaps of these glasses can miss those of real films by about 2 eV either way. Silica's is 9.9 eV against a measured 8.9 (Afanas'ev and Stesmans, 2000), and MgO's barriers on GaN are 2.3 eV for holes and 0.1 for electrons, against a measured 1.2 and 2.8 (Supardan and colleagues, 2019)."], "quench_ps": 15.0, "partly_crystallised": false, "density_g_cm3": 5.209, "optical_permittivity_zz": 4.05, "gap_ev": {"r2scan": 1.413, "hse06": 2.607, "dielectric_dependent_pbe0": 3.302, "dielectric_dependent_pbe0_with_vibrations": 3.098}, "cations": {"Al": {"anions_around": 4.167, "median_bond_angstrom": 1.768}, "Zn": {"anions_around": 4.017, "median_bond_angstrom": 1.986}}, "largest_force_left_ev_angstrom": 0.04, "structure_from_learned_potential": {"lattice_angstrom": [[11.724, 0.0, 0.0], [0.0, 11.724, 0.0], [0.0, 0.0, 11.724]], "sites_fractional": [["Zn", 0.3147, 0.9561, 0.8516], ["Zn", 0.8776, 0.1346, 0.5352], ["Zn", 0.5675, 0.7246, 0.5779], ["Zn", 0.6857, 0.2006, 0.9942], ["O", 0.4782, 0.9985, 0.8732], ["O", 0.1863, 0.0342, 0.7681], ["O", 0.9253, 0.4672, 0.505], ["O", 0.1365, 0.2901, 0.6119], ["Zn", 0.3827, 0.0614, 0.5227], ["O", 0.9598, 0.3839, 0.9908], ["Zn", 0.8259, 0.6044, 0.5511], ["O", 0.4354, 0.9848, 0.2505], ["O", 0.8704, 0.8932, 0.2783], ["Zn", 0.083, 0.966, 0.4026], ["O", 0.7997, 0.6544, 0.3923], ["O", 0.9233, 0.1546, 0.1974], ["Zn", 0.1809, 0.3943, 0.2041], ["Zn", 0.9082, 0.3131, 0.1484], ["Zn", 0.4117, 0.1075, 0.0028], ["O", 0.3665, 0.3834, 0.4908], ["O", 0.7314, 0.5345, 0.016], ["O", 0.8964, 0.4651, 0.2055], ["Zn", 0.6404, 0.673, 0.3427], ["O", 0.5416, 0.5476, 0.8329], ["Zn", 0.4538, 0.5301, 0.2413], ["Zn", 0.7088, 0.266, 0.2897], ["O", 0.5562, 0.0338, 0.5171], ["O", 0.0103, 0.8469, 0.4855], ["Zn", 0.2096, 0.1709, 0.6927], ["Zn", 0.893, 0.8626, 0.6137], ["Al", 0.0759, 0.2839, 0.9807], ["Zn", 0.1084, 0.7042, 0.5216], ["O", 0.9818, 0.9501, 0.0229], ["Zn", 0.5821, 0.4595, 0.962], ["Zn", 0.1225, 0.4983, 0.8675], ["O", 0.9933, 0.1024, 0.422], ["Zn", 0.6744, 0.9446, 0.4184], ["Zn", 0.8513, 0.0624, 0.3157], ["O", 0.1574, 0.0274, 0.2662], ["Zn", 0.7118, 0.4541, 0.163], ["O", 0.3428, 0.4122, 0.7355], ["O", 0.268, 0.0141, 0.0081], ["Zn", 0.7545, 0.6943, 0.0455], ["Zn", 0.114, 0.0175, 0.9328], ["Zn", 0.325, 0.8042, 0.6102], ["O", 0.3278, 0.9091, 0.4875], ["O", 0.4043, 0.1924, 0.1496], ["Zn", 0.0695, 0.1829, 0.2784], ["O", 0.7777, 0.9696, 0.5545], ["Zn", 0.6685, 0.5398, 0.7414], ["O", 0.2672, 0.5894, 0.8723], ["O", 0.3584, 0.4133, 0.0036], ["O", 0.7975, 0.0938, 0.9264], ["Zn", 0.5003, 0.7262, 0.1006], ["O", 0.6095, 0.8506, 0.6833], ["Zn", 0.817, 0.4235, 0.9156], ["Zn", 0.9037, 0.1283, 0.7991], ["Zn", 0.8538, 0.9275, 0.9068], ["Zn", 0.4191, 0.2949, 0.3601], ["Zn", 0.6164, 0.1871, 0.4862], ["O", 0.4149, 0.6563, 0.6115], ["Zn", 0.309, 0.0959, 0.2603], ["O", 0.0582, 0.6503, 0.3623], ["O", 0.1188, 0.2649, 0.1226], ["O", 0.508, 0.5679, 0.3894], ["Zn", 0.4887, 0.1306, 0.7741], ["O", 0.3469, 0.3962, 0.2429], ["O", 0.6813, 0.326, 0.8793], ["O", 0.9203, 0.7022, 0.0898], ["Zn", 0.9227, 0.7587, 0.3675], ["Zn", 0.086, 0.9034, 0.7295], ["O", 0.601, 0.3235, 0.5855], ["O", 0.5416, 0.7908, 0.9666], ["Zn", 0.6128, 0.4597, 0.4775], ["O", 0.646, 0.7262, 0.1852], ["Al", 0.6465, 0.9877, 0.6351], ["O", 0.663, 0.5838, 0.5841], ["Zn", 0.4003, 0.5762, 0.7601], ["O", 0.1304, 0.8452, 0.8853], ["O", 0.1999, 0.5544, 0.5169], ["O", 0.1749, 0.3405, 0.8838], ["O", 0.1299, 0.7979, 0.1423], ["O", 0.5802, 0.8054, 0.4279], ["O", 0.8231, 0.5022, 0.7675], ["O", 0.1128, 0.3433, 0.3496], ["Zn", 0.141, 0.661, 0.2239], ["O", 0.1463, 0.5348, 0.1189], ["Zn", 0.7257, 0.8756, 0.1847], ["O", 0.8701, 0.231, 0.6722], ["Zn", 0.9713, 0.3598, 0.6289], ["Zn", 0.6032, 0.9441, 0.9864], ["Zn", 0.2945, 0.5677, 0.0359], ["O", 0.0501, 0.4879, 0.711], ["O", 0.697, 0.4273, 0.3371], ["Al", 0.945, 0.5903, 0.7555], ["O", 0.5816, 0.0868, 0.0682], ["O", 0.3754, 0.1645, 0.6518], ["O", 0.4101, 0.2267, 0.8843], ["O", 0.5428, 0.427, 0.1246], ["O", 0.5521, 0.2046, 0.3217], ["Zn", 0.4363, 0.3202, 0.627], ["Zn", 0.3677, 0.5521, 0.4879], ["Al", 0.5443, 0.0877, 0.2177], ["O", 0.9265, 0.956, 0.7572], ["Zn", 0.516, 0.8278, 0.8137], ["O", 0.162, 0.7738, 0.6575], ["Al", 0.3254, 0.347, 0.8739], ["Zn", 0.073, 0.4892, 0.4211], ["Zn", 0.221, 0.7309, 0.812], ["O", 0.0065, 0.6152, 0.891], ["O", 0.3155, 0.1664, 0.409], ["O", 0.7681, 0.1767, 0.417], ["Zn", 0.974, 0.5428, 0.0799], ["Zn", 0.446, 0.8864, 0.3785], ["Zn", 0.2149, 0.2845, 0.4654], ["O", 0.9094, 0.6994, 0.6578], ["Zn", 0.2076, 0.9356, 0.1338], ["O", 0.3752, 0.6462, 0.1551], ["Zn", 0.2016, 0.4472, 0.6445], ["Zn", 0.0363, 0.7563, 0.9794], ["Zn", 0.8501, 0.4916, 0.3573], ["O", 0.6718, 0.0088, 0.2667], ["Al", 0.4174, 0.3401, 0.1207], ["Zn", 0.9701, 0.8535, 0.157], ["O", 0.7518, 0.8634, 0.0157], ["O", 0.0222, 0.1588, 0.9197], ["Zn", 0.7027, 0.2673, 0.7219], ["Zn", 0.9111, 0.0992, 0.0477], ["O", 0.7404, 0.2863, 0.1287], ["O", 0.6439, 0.1108, 0.719], ["O", 0.3584, 0.8187, 0.7725]]}, "structure_after_r2scan": {"lattice_angstrom": [[11.672, 0.128, 0.176], [0.128, 11.618, 0.067], [0.176, 0.067, 11.82]], "sites_fractional": [["Zn", 0.3077, 0.9327, 0.8668], ["Zn", 0.872, 0.131, 0.5373], ["Zn", 0.5647, 0.7261, 0.5755], ["Zn", 0.6832, 0.2046, 0.9887], ["O", 0.4659, 0.9946, 0.8718], ["O", 0.1877, 0.0374, 0.7784], ["O", 0.9242, 0.456, 0.5008], ["O", 0.1392, 0.2921, 0.6142], ["Zn", 0.3787, 0.0641, 0.5372], ["O", 0.9865, 0.4158, 0.9599], ["Zn", 0.8211, 0.5962, 0.541], ["O", 0.4359, 0.9823, 0.2491], ["O", 0.865, 0.8817, 0.276], ["Zn", 0.0991, 0.9588, 0.3977], ["O", 0.8021, 0.6451, 0.3824], ["O", 0.9301, 0.1404, 0.2038], ["Zn", 0.1797, 0.3918, 0.2032], ["Zn", 0.925, 0.3026, 0.1545], ["Zn", 0.4087, 0.111, 0.9987], ["O", 0.3715, 0.3854, 0.4894], ["O", 0.7349, 0.5325, 0.0157], ["O", 0.8948, 0.4556, 0.2011], ["Zn", 0.6422, 0.6718, 0.3417], ["O", 0.5364, 0.5594, 0.8358], ["Zn", 0.4488, 0.5285, 0.2401], ["Zn", 0.7168, 0.2526, 0.2812], ["O", 0.5546, 0.0326, 0.5224], ["O", 0.0151, 0.8441, 0.4739], ["Zn", 0.2086, 0.1886, 0.7244], ["Zn", 0.902, 0.8657, 0.6041], ["Al", 0.0797, 0.2885, 0.9675], ["Zn", 0.0991, 0.7011, 0.5263], ["O", 0.9749, 0.9447, 0.0209], ["Zn", 0.5886, 0.4648, 0.9568], ["Zn", 0.1004, 0.5058, 0.8722], ["O", 0.9927, 0.0906, 0.4307], ["Zn", 0.6744, 0.9455, 0.4156], ["Zn", 0.8601, 0.0461, 0.323], ["O", 0.1652, 0.0457, 0.2733], ["Zn", 0.7127, 0.4456, 0.1588], ["O", 0.3488, 0.42, 0.7362], ["O", 0.2639, 0.0242, 0.0135], ["Zn", 0.7573, 0.6903, 0.0467], ["Zn", 0.1121, 0.0246, 0.9384], ["Zn", 0.322, 0.8054, 0.6165], ["O", 0.3251, 0.9138, 0.495], ["O", 0.4053, 0.1918, 0.1478], ["Zn", 0.0629, 0.1829, 0.3004], ["O", 0.7755, 0.9643, 0.5524], ["Zn", 0.662, 0.547, 0.7373], ["O", 0.2494, 0.5792, 0.8757], ["O", 0.3422, 0.4096, 0.0075], ["O", 0.7962, 0.0922, 0.9271], ["Zn", 0.4933, 0.7286, 0.1168], ["O", 0.6056, 0.845, 0.687], ["Zn", 0.8273, 0.4339, 0.9072], ["Zn", 0.9023, 0.129, 0.8], ["Zn", 0.8438, 0.9288, 0.9037], ["Zn", 0.4248, 0.2979, 0.3594], ["Zn", 0.6137, 0.1844, 0.4802], ["O", 0.4137, 0.6562, 0.6061], ["Zn", 0.3156, 0.1049, 0.2674], ["O", 0.0652, 0.6409, 0.3571], ["O", 0.0978, 0.2823, 0.1139], ["O", 0.5068, 0.5676, 0.382], ["Zn", 0.4878, 0.1279, 0.7751], ["O", 0.3459, 0.3942, 0.2421], ["O", 0.6938, 0.333, 0.8736], ["O", 0.9263, 0.7038, 0.0848], ["Zn", 0.9298, 0.7485, 0.3633], ["Zn", 0.0907, 0.9138, 0.736], ["O", 0.6024, 0.3194, 0.5817], ["O", 0.5123, 0.7962, 0.978], ["Zn", 0.6097, 0.4557, 0.4712], ["O", 0.643, 0.7238, 0.1841], ["Al", 0.645, 0.9829, 0.6367], ["O", 0.6589, 0.5785, 0.5777], ["Zn", 0.394, 0.5899, 0.7623], ["O", 0.1474, 0.8498, 0.899], ["O", 0.1972, 0.5545, 0.5223], ["O", 0.1915, 0.3037, 0.8657], ["O", 0.1368, 0.8228, 0.2012], ["O", 0.5809, 0.8063, 0.4273], ["O", 0.8188, 0.5269, 0.7673], ["O", 0.1163, 0.3371, 0.3515], ["Zn", 0.1758, 0.6681, 0.2319], ["O", 0.1483, 0.5416, 0.1292], ["Zn", 0.7259, 0.8739, 0.1791], ["O", 0.8699, 0.2286, 0.6712], ["Zn", 0.9757, 0.3544, 0.6265], ["Zn", 0.5888, 0.9406, 0.9868], ["Zn", 0.2891, 0.5702, 0.0337], ["O", 0.045, 0.4836, 0.7137], ["O", 0.6969, 0.4164, 0.3311], ["Al", 0.9451, 0.6006, 0.7364], ["O", 0.5824, 0.0868, 0.063], ["O", 0.3725, 0.1702, 0.6625], ["O", 0.4387, 0.2405, 0.89], ["O", 0.5407, 0.4264, 0.1154], ["O", 0.5554, 0.2027, 0.3144], ["Zn", 0.4373, 0.3223, 0.6268], ["Zn", 0.3666, 0.5541, 0.4883], ["Al", 0.5441, 0.0858, 0.2122], ["O", 0.9258, 0.9521, 0.7547], ["Zn", 0.5124, 0.8163, 0.8196], ["O", 0.1564, 0.7813, 0.6571], ["Al", 0.3345, 0.349, 0.8724], ["Zn", 0.0763, 0.4871, 0.4234], ["Zn", 0.1959, 0.7191, 0.8063], ["O", 0.012, 0.6582, 0.851], ["O", 0.3259, 0.1686, 0.4159], ["O", 0.7684, 0.1668, 0.4137], ["Zn", 0.9847, 0.5485, 0.1014], ["Zn", 0.4453, 0.8927, 0.3838], ["Zn", 0.22, 0.2845, 0.4711], ["O", 0.9208, 0.6951, 0.6227], ["Zn", 0.2131, 0.9471, 0.142], ["O", 0.3583, 0.6481, 0.1615], ["Zn", 0.2026, 0.4483, 0.6524], ["Zn", 0.0161, 0.7749, 0.9625], ["Zn", 0.8499, 0.4775, 0.3551], ["O", 0.6701, 0.0057, 0.2623], ["Al", 0.4161, 0.3401, 0.1168], ["Zn", 0.9806, 0.8506, 0.1607], ["O", 0.7407, 0.8557, 0.0082], ["O", 0.0109, 0.165, 0.9246], ["Zn", 0.6991, 0.2646, 0.7193], ["Zn", 0.9025, 0.099, 0.0522], ["O", 0.756, 0.2792, 0.1204], ["O", 0.6462, 0.1048, 0.7218], ["O", 0.3553, 0.7927, 0.7787]]}, "run_times": ["r²SCAN and HSE06 on the channel's crystal in our DFT code (8 atoms): 8 s on 16 vCPUs (Intel Xeon).", "melt, quench and vibrations of the glass with PET-MAD, 6 runs (131 atoms): 2,830 to 7,394 s each on 4 vCPUs (AMD EPYC).", "r²SCAN relaxation of the glass in our DFT code, 6 runs (131 atoms): 247 to 919 s each on 16 vCPUs (AMD EPYC).", "levels of the glass in our DFT code, once with HSE06 and twice with dielectric-dependent PBE0, 6 runs (131 atoms): 426 to 666 s each on 16 vCPUs (AMD EPYC).", "melt and quench of the insulator on the channel with PET-MAD, 10 runs (309 atoms): 797 to 2,002 s each on 16 vCPUs (AMD EPYC, Intel Xeon).", "r²SCAN relaxation of the stack in our DFT code, 10 runs (405 atoms): 226 to 1,114 s each on 16 vCPUs (AMD EPYC, Intel Xeon)."]}